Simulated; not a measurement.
{"conductor": "Al (fcc)", "boundary": "Σ27 (552)[1-10] symmetric tilt boundary", "disorientation_deg": 31.6, "series": ["The resistance of grain boundaries in Al (fcc): symmetric tilt about [1-10]", "The resistance of the Σ27 (552)[1-10] symmetric tilt boundary in cubic conductors"], "method": "Landauer transmission at zero bias between two semi-infinite perfect crystals, from plane-wave PAW DFT in our DFT code, in r²SCAN, PBEsol and LAK (the meta-GGA of Lebeda, Aschebrock and Kümmel), all on one structure. The junction's potential comes from a slab of 192 atoms, with about 15 Å or more of each crystal, k-points that span 38 Å or more, a Gaussian smearing of 0.1 eV and no search for lower electronic states. Each crystal's potential comes from a bulk run of its own. The plane waves fade out smoothly around 300 eV in r²SCAN, 300 eV in PBEsol and 570 eV in LAK. The conductance per area, G, is averaged over the electrons' energies at 300 K, with the atoms at rest, and is summed over 476 inequivalent k-points in r²SCAN, which the program refined. With G₁ and G₂ the perfect crystals' ballistic conductances, the specific resistance is 1/G − (1/G₁ + 1/G₂)/2, a formula that takes the arriving electrons' directions to be randomised. 1 fΩ m² is 10⁻¹⁵ Ω m². In r²SCAN, PBEsol and LAK we left out the program's second self-consistent run, at 300 K and on refined k-points.", "structure_found_by": "The clean boundary is flat, ordered and at 0 K. 3,466 trials on interatomic potentials, ranked by the learned potential PET-MAD, proposed its forms. r²SCAN relaxed the best in a periodic bicrystal, whose boundaries are about 17 Å apart, and this is the lowest that ended soundly, or the simplest that ties with it. It was then set between two perfect crystals at r²SCAN's lattice, which were held at the offset of that bicrystal's grains, and r²SCAN relaxed the 23 Å between them again, in a slab with about 7 Å or more of each.", "tests": "On 15 ordered grain boundaries in 11 conductors, 25 Å of each crystal in the slab changed the resistance by at most 0.5%. Relaxing a region about 10 Å thicker around each of those boundaries changed its resistance by at most 2%. As a second code, SIESTA with TBtrans repeated 200 of our smaller ordered boundaries in PBEsol, on the same structures and by the same formula. Of those, 95 had a guest, and 183 were drawn at random. It gave no result on 2 more. Our DFT code's whole resistance differed from SIESTA's by a median 1.3%, and by at most 20%.", "lab_check": "This method missed its lab check. As a share of what measured polycrystals show for each boundary crossed, which is itself uncertain by up to twofold, the median resistance of clean coincidence boundaries was about 90% in Al, 20% in Cu and 20% in Ni. Against less certain measurements it was about 50% in Au and 80% in Mo. Aluminium's coherent twin resisted 9 times as much as in its one measurement, in each of two programs. Earlier studies by this method missed too, as real boundaries in bulk metals resisted more than the calculated ones.", "results": {"r²SCAN": {"specific_resistance_fOhm_m2": 0.442, "conductance_per_fOhm_m2": 0.8562, "perfect_crystal's_ballistic_conductance_per_fOhm_m2": 1.38, "percent_of_channels_reflected": 37.9, "program's_estimate_of_the_k_sum's_error_in_the_conductance_percent": 0.7}, "PBEsol": {"specific_resistance_fOhm_m2": 0.383, "conductance_per_fOhm_m2": 0.9358, "perfect_crystal's_ballistic_conductance_per_fOhm_m2": 1.46, "percent_of_channels_reflected": 35.9, "program's_estimate_of_the_k_sum's_error_in_the_conductance_percent": 0.7}, "LAK": {"specific_resistance_fOhm_m2": 0.455, "conductance_per_fOhm_m2": 0.8358, "perfect_crystal's_ballistic_conductance_per_fOhm_m2": 1.35, "percent_of_channels_reflected": 38.1, "program's_estimate_of_the_k_sum's_error_in_the_conductance_percent": 0.8}}, "range_across_methods_as_percent_of_their_mean": 16.9, "resistivity_that_one_such_boundary_across_a_line_every_10_nm_would_add_uOhm_cm": {"r²SCAN": 4.42, "PBEsol": 3.83, "LAK": 4.55}, "copper_calculated_likewise": {"boundary": "Σ27 (552)[1-10] symmetric tilt boundary", "specific_resistance_fOhm_m2": {"r²SCAN": 0.241, "PBEsol": 0.238, "LAK": 0.248}, "this_boundary's_over_that": {"r²SCAN": 1.8, "PBEsol": 1.6, "LAK": 1.8}}, "the_boundary": {"about": "In r²SCAN, for the clean boundary in the periodic bicrystal. A bond joins atoms within 3.41 Å. An atom is disturbed if its neighbours lie, as a root mean square, over a tenth of the shortest bond from their places in either grain.", "lattice_constants_A": [3.995, 3.995, 3.995], "energy_J_m2": 0.639, "excess_volume_A3_per_A2": 0.42, "repeat's_area_A2": 58.6, "the_boundary's_plane_is": "a glide plane", "disturbed_atoms_per_nm2": 34.1, "net_bonds_missing_per_nm2": 23.9, "shortest_distances_A": {"bicrystal": {"Al–Al": 2.68}, "bulk": {"Al–Al": 2.82}}}, "its_electrons": {"method": "r²SCAN", "percent_reflected_at_0.15_eV_below_the_Fermi_level_at_it_and_0.15_eV_above": [37, 38, 37]}, "structure": {"repeat_in_the_plane_A": [[2.8246, 0.0, 0.0], [0.0, 20.7568, 0.0]], "lower_crystal": {"fills_the_heights_below_A": 5.375, "vectors_A": [[-2.8246, 0.0, 0.0], [0.0, -20.7568, 0.0], [1.4123, -6.1502, 0.2718]], "atoms_A": [["Al", 2.118, 8.264, 8.229]]}, "atoms_between_A": [["Al", 2.118, 7.496, 5.515], ["Al", 0.706, 1.345, 5.8], ["Al", 2.118, 15.961, 6.062], ["Al", 0.706, 9.803, 6.33], ["Al", 2.118, 3.645, 6.607], ["Al", 0.706, 18.265, 6.872], ["Al", 2.118, 12.11, 7.134], ["Al", 0.706, 5.948, 7.416], ["Al", 2.118, 20.568, 7.706], ["Al", 0.706, 14.421, 7.95], ["Al", 2.118, 8.255, 8.225], ["Al", 0.706, 2.112, 8.524], ["Al", 2.118, 16.734, 8.778], ["Al", 0.706, 10.568, 9.031], ["Al", 2.118, 4.418, 9.334], ["Al", 0.706, 19.039, 9.604], ["Al", 2.118, 12.894, 9.842], ["Al", 0.706, 6.73, 10.129], ["Al", 2.118, 0.6, 10.447], ["Al", 0.706, 15.205, 10.669], ["Al", 2.118, 9.023, 10.936], ["Al", 0.706, 2.89, 11.258], ["Al", 2.118, 17.501, 11.523], ["Al", 0.706, 11.351, 11.714], ["Al", 2.118, 5.222, 12.037], ["Al", 0.706, 19.804, 12.31], ["Al", 2.118, 13.665, 12.557], ["Al", 0.706, 7.485, 12.879], ["Al", 2.118, 1.398, 13.225], ["Al", 0.706, 15.926, 13.402], ["Al", 2.118, 9.802, 13.602], ["Al", 0.706, 3.735, 13.938], ["Al", 2.118, 18.21, 14.274], ["Al", 0.706, 12.123, 14.387], ["Al", 2.118, 5.968, 14.87], ["Al", 0.706, 20.494, 14.978], ["Al", 2.118, 14.368, 15.349], ["Al", 0.706, 8.33, 15.582], ["Al", 0.706, 16.621, 16.138], ["Al", 2.118, 10.613, 16.227], ["Al", 0.706, 2.411, 16.249], ["Al", 0.706, 12.789, 17.211], ["Al", 2.118, 0.235, 17.232], ["Al", 0.706, 6.243, 17.322], ["Al", 0.706, 18.709, 17.878], ["Al", 2.118, 3.989, 18.11], ["Al", 0.706, 10.115, 18.481], ["Al", 2.118, 16.346, 18.589], ["Al", 0.706, 1.745, 19.073], ["Al", 2.118, 7.832, 19.186], ["Al", 0.706, 14.113, 19.521], ["Al", 2.118, 20.18, 19.858], ["Al", 0.706, 5.548, 20.057], ["Al", 2.118, 11.777, 20.234], ["Al", 0.706, 17.863, 20.58], ["Al", 2.118, 3.286, 20.902], ["Al", 0.706, 9.426, 21.149], ["Al", 2.118, 15.6, 21.422], ["Al", 0.706, 0.973, 21.745], ["Al", 2.118, 7.123, 21.936], ["Al", 0.706, 13.268, 22.202], ["Al", 2.118, 19.402, 22.523], ["Al", 0.706, 4.826, 22.79], ["Al", 2.118, 10.978, 23.012], ["Al", 0.706, 17.108, 23.331], ["Al", 2.118, 2.516, 23.617], ["Al", 0.706, 8.66, 23.855], ["Al", 2.118, 14.796, 24.125], ["Al", 0.706, 0.19, 24.428], ["Al", 2.118, 6.356, 24.682], ["Al", 0.706, 12.491, 24.935], ["Al", 2.118, 18.633, 25.234], ["Al", 0.706, 4.043, 25.509], ["Al", 2.118, 10.189, 25.753], ["Al", 0.706, 16.327, 26.043], ["Al", 2.118, 1.731, 26.326], ["Al", 0.706, 7.886, 26.587], ["Al", 2.118, 14.023, 26.852], ["Al", 0.706, 20.182, 27.129], ["Al", 2.118, 5.583, 27.397], ["Al", 0.706, 11.723, 27.66], ["Al", 2.118, 17.874, 27.945]], "upper_crystal": {"fills_the_heights_above_A": 28.084, "vectors_A": [[2.8246, 0.0, 0.0], [0.0, 20.7568, 0.0], [-1.4123, 6.1502, 0.2718]], "atoms_A": [["Al", 0.706, 12.493, 24.959]]}}, "run_times": ["r²SCAN relaxation between two leads, in our DFT code (134 atoms): 73 s on 32 vCPUs (Intel Xeon).", "r²SCAN transmission in our DFT code (192 atoms): 641 s on 32 vCPUs (AMD EPYC).", "PBEsol transmission in our DFT code (192 atoms): 471 s on 32 vCPUs (AMD EPYC).", "LAK transmission in our DFT code (192 atoms): 1,312 s on 32 vCPUs (Intel Xeon)."]}